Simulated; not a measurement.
{"formula": "K4Cu3Br10", "space_group": "I4/mmm", "property": "a calculation that gave no result", "of": {"calculation": "magnetocrystalline anisotropy", "settings": {"functional": "r2SCAN", "self-consistent": false}}, "method": {"name": "magnetocrystalline anisotropy, for the crystal as relaxed in r²SCAN+U+rVV10 (U = 3 eV on Cu)", "program": "dft"}, "notes": ["The remaining notes are on the crystal's structure and ground state.", "r²SCAN+U+rVV10 can choose the wrong magnetic order, or give one to a crystal that really has none."], "caution": "The crystal's structure or ground state is in some doubt; see the notes after the results.", "structure": {"cell": {"a": 5.051, "c": 36.461}, "sites": [["K", "4e", 0, 0, 0.3004], ["K", "4e", 0, 0, 0.4315], ["Cu", "2a", 0, 0, 0], ["Cu", "4e", 0, 0, 0.1417], ["Br", "4c", 0, 0.5, 0], ["Br", "4e", 0, 0, 0.0692], ["Br", "4e", 0, 0, 0.2115], ["Br", "8g", 0, 0.5, 0.1374]], "relaxed_in": "r²SCAN+U+rVV10 (U = 3 eV on Cu)", "starting_structure": "a calculated one from the Alexandria database"}, "ground_state": {"method": "r²SCAN+U+rVV10", "program": "dft", "energy_above_hull_meV_per_atom": 40, "magnetic_order": "ferromagnetic", "kind_of_order_is_decided_in_this_method": false}, "notes_on_the_results": {"notes": ["The anisotropy is not settled, since in r²SCAN the moments shrink to 0.08 μB or less, from 0.13 in the ground state.", "The remaining notes are on the crystal's structure and ground state.", "The magnetic order is undecided, since the lowest states are too close to rank with confidence.", "The crystal comes out as a metal with its U, which suits insulators: a U favours moments, and an order of charges or orbitals that would open a gap can be missed."]}, "run_times": {"this_calculation": ["r²SCAN single point with force-theorem magnetic anisotropy (17 atoms, 81 k-points, spin-polarised): 1.8 min on 16 vCPUs (Intel Xeon)."]}}